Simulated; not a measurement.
{"formula": "La3Pt2Au4", "space_group": "C2/m", "property": "plasma frequency and Fermi velocity", "method": {"name": "r²SCAN", "program": "The DFT code and BoltzTraP2 26.3.1", "known_error": "In our tests on 28 metals, its plasma frequencies missed the measured ones by 13% in the median and were mostly too high, most of all in the magnets Fe and FeSn, at 1.7 and 2.6 times the measured."}, "notes": ["BoltzTraP2 interpolated the bands from 2023 irreducible k-points. The sums over the Fermi surface are at 300 K, without spin–orbit coupling. The plasma frequency is Drude's, unscreened. All electrons are taken to have one mean free path λ, which isn't calculated. Correlations that make electrons heavier are left out."], "structure": {"cell": {"a": 11.84, "b": 4.305, "c": 9.402, "beta": 116.95}, "sites": [["La", "2a", 0, 0, 0], ["La", "4i", 0.3177, 0, 0.3633], ["Pt", "4i", 0.3871, 0, 0.732], ["Au", "4i", 0.0154, 0, 0.3597], ["Au", "4i", 0.2658, 0, 0.9201]], "relaxed_in": "r²SCAN", "starting_structure": "a calculated one from the Alexandria database"}, "values": {"plasma_frequency_eV": 3.59, "rms_fermi_velocity_1e5_m_per_s": 4.73, "resistivity_times_mean_free_path_1e-16_ohm_m2": 19.4, "lowest_plasma_frequency_eV": 3.07, "highest_plasma_frequency_eV": 4.03, "resistivity_times_mean_free_path_along_best_axis_1e-16_ohm_m2": 15.5, "resistivity_times_mean_free_path_along_worst_axis_1e-16_ohm_m2": 26.7}, "ground_state": {"method": "r²SCAN", "program": "dft", "energy_above_hull_meV_per_atom": 15, "magnetic_order": "none"}, "notes_on_the_results": {"notes": ["The plasma frequency is 4.03 eV along b, 3.61 at 11° from [10−1] and 3.07 at 3° from [101], with a root mean square of 3.59. On their own k-mesh, these sums have 0.52 states per eV and atom at the Fermi level.", "The resistivity times λ is 15.5 × 10⁻¹⁶ Ω m² along b, 19.0 at 11° from [10−1] and 26.7 at 4° from [101], with a harmonic mean of 19.4."]}, "run_times": {"this_property": ["r²SCAN single point with band energies, 8 runs (9 atoms, 240 k-points): from 15 s (bands at 112 k-points) to 31 s (bands at 320 k-points) on 16 vCPUs (AMD EPYC), summing to 3.4 min.", "BoltzTraP2, band interpolation and Boltzmann transport, 4 runs (9 atoms, 6 bands): from 4 s (112 irreducible k-points) to 24 s (2,023 irreducible k-points) on 4 vCPUs (AMD EPYC), summing to 39 s.", "Together these used 57 vCPU-minutes."]}}